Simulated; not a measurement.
{"formula": "C13H14CoN2O8S2", "space_group": "P-1", "property": "electric field gradients and quadrupole couplings", "method": {"name": "r²SCAN+rVV10", "program": "dft", "known_error": "In our tests on 74 crystals, none a known magnet or with a U, 83 quadrupole couplings lay typically 10% from the measured ones, but small ones can be far off, and in four salts with nearly degenerate d orbitals Fe's Mössbauer splittings were mostly 1.6 to 3 times too large."}, "notes": ["The gradients are for atoms at rest. Vzz is the tensor's principal value of largest size. A coupling is the size of eQVzz/h, for the isotope's tabulated quadrupole moment Q (Stone, IAEA, INDC(NDS)-0833, 2021). A site's number counts its element's sites in the structure's order.", "The gradients are those of the magnetic state, whose order, uneven filling of the orbitals or slight distortion can give a site a gradient or an asymmetry that the structure's symmetry forbids. Where it makes a site's atoms differ, the largest is given. An NQR line leaves out the hyperfine field of that order, which would split it.", "Our tests had no ²H, and no ¹⁴N in a molecule. Where water or a CH₃, NH₃ or NH₄ group turns, a measured coupling is an average, and can be far smaller.", "The remaining notes are on the crystal's structure and ground state.", "Without a U, the gap in r²SCAN+rVV10 of a compound with moments on an open d shell can be several times too narrow.", "r²SCAN+rVV10 can choose the wrong magnetic order, or give one to a crystal that really has none."], "caution": "Some of these results are doubtful; see the notes after them.", "values": {"sites": {"N1": {"Vzz_1e21_V_per_m2": -6.79, "asymmetry": 0.08, "isotope": "14N", "quadrupole_coupling_size_MHz": 3.35, "highest_NQR_line_MHz": 2.58}, "N2": {"Vzz_1e21_V_per_m2": -6.59, "asymmetry": 0.04, "isotope": "14N", "quadrupole_coupling_size_MHz": 3.26, "highest_NQR_line_MHz": 2.48}, "H1": {"Vzz_1e21_V_per_m2": 2.82, "asymmetry": 0.06, "isotope": "2H", "quadrupole_coupling_size_MHz": 0.195, "highest_NQR_line_MHz": 0.149}, "H2": {"Vzz_1e21_V_per_m2": 3.37, "asymmetry": 0.13, "isotope": "2H", "quadrupole_coupling_size_MHz": 0.233, "highest_NQR_line_MHz": 0.182}, "H3": {"Vzz_1e21_V_per_m2": 2.85, "asymmetry": 0.05, "isotope": "2H", "quadrupole_coupling_size_MHz": 0.197, "highest_NQR_line_MHz": 0.15}, "H4": {"Vzz_1e21_V_per_m2": 3.52, "asymmetry": 0.12, "isotope": "2H", "quadrupole_coupling_size_MHz": 0.243, "highest_NQR_line_MHz": 0.19}, "H5": {"Vzz_1e21_V_per_m2": 3.48, "asymmetry": 0.12, "isotope": "2H", "quadrupole_coupling_size_MHz": 0.241, "highest_NQR_line_MHz": 0.188}, "H6": {"Vzz_1e21_V_per_m2": 2.86, "asymmetry": 0.04, "isotope": "2H", "quadrupole_coupling_size_MHz": 0.197, "highest_NQR_line_MHz": 0.15}, "H7": {"Vzz_1e21_V_per_m2": 2.57, "asymmetry": 0.04, "isotope": "2H", "quadrupole_coupling_size_MHz": 0.177, "highest_NQR_line_MHz": 0.135}, "H8": {"Vzz_1e21_V_per_m2": 2.79, "asymmetry": 0.08, "isotope": "2H", "quadrupole_coupling_size_MHz": 0.193, "highest_NQR_line_MHz": 0.149}, "H9": {"Vzz_1e21_V_per_m2": 3.36, "asymmetry": 0.15, "isotope": "2H", "quadrupole_coupling_size_MHz": 0.232, "highest_NQR_line_MHz": 0.183}, "H10": {"Vzz_1e21_V_per_m2": 2.83, "asymmetry": 0.06, "isotope": "2H", "quadrupole_coupling_size_MHz": 0.196, "highest_NQR_line_MHz": 0.15}, "H11": {"Vzz_1e21_V_per_m2": 2.67, "asymmetry": 0.04, "isotope": "2H", "quadrupole_coupling_size_MHz": 0.185, "highest_NQR_line_MHz": 0.141}, "H12": {"Vzz_1e21_V_per_m2": 2.87, "asymmetry": 0.07, "isotope": "2H", "quadrupole_coupling_size_MHz": 0.199, "highest_NQR_line_MHz": 0.152}, "H13": {"Vzz_1e21_V_per_m2": 2.86, "asymmetry": 0.06, "isotope": "2H", "quadrupole_coupling_size_MHz": 0.197, "highest_NQR_line_MHz": 0.151}, "H14": {"Vzz_1e21_V_per_m2": 2.72, "asymmetry": 0.05, "isotope": "2H", "quadrupole_coupling_size_MHz": 0.188, "highest_NQR_line_MHz": 0.143}, "Co": {"Vzz_1e21_V_per_m2": 12.0, "asymmetry": 0.52, "Vzz_axis": "at 39° to its shortest bond (to O)", "isotope": "59Co", "quadrupole_coupling_size_MHz": 122, "highest_NQR_line_MHz": 25.3}, "C1": {"Vzz_1e21_V_per_m2": 3.17, "asymmetry": 0.72}, "C2": {"Vzz_1e21_V_per_m2": 3.05, "asymmetry": 0.15}, "C3": {"Vzz_1e21_V_per_m2": 4.05, "asymmetry": 0.15}, "C4": {"Vzz_1e21_V_per_m2": -2.25, "asymmetry": 0.96}, "C5": {"Vzz_1e21_V_per_m2": 2.82, "asymmetry": 0.14}, "C6": {"Vzz_1e21_V_per_m2": -2.2, "asymmetry": 0.94}, "C7": {"Vzz_1e21_V_per_m2": 3.45, "asymmetry": 0.71}, "C8": {"Vzz_1e21_V_per_m2": -1.8, "asymmetry": 0.88}, "C9": {"Vzz_1e21_V_per_m2": 2.88, "asymmetry": 0.37}, "C10": {"Vzz_1e21_V_per_m2": 2.8, "asymmetry": 0.15}, "C11": {"Vzz_1e21_V_per_m2": 3.02, "asymmetry": 0.15}, "C12": {"Vzz_1e21_V_per_m2": 2.82, "asymmetry": 0.38}, "C13": {"Vzz_1e21_V_per_m2": 3.95, "asymmetry": 0.16}, "O1": {"Vzz_1e21_V_per_m2": 12.5, "asymmetry": 0.19, "isotope": "17O", "quadrupole_coupling_size_MHz": 7.75, "highest_NQR_line_MHz": 2.31}, "O2": {"Vzz_1e21_V_per_m2": 13.1, "asymmetry": 0.2, "isotope": "17O", "quadrupole_coupling_size_MHz": 8.13, "highest_NQR_line_MHz": 2.42}, "O3": {"Vzz_1e21_V_per_m2": -12.9, "asymmetry": 0.72, "isotope": "17O", "quadrupole_coupling_size_MHz": 8.0, "highest_NQR_line_MHz": 2.22}, "O4": {"Vzz_1e21_V_per_m2": -14.1, "asymmetry": 0.65, "isotope": "17O", "quadrupole_coupling_size_MHz": 8.72, "highest_NQR_line_MHz": 2.45}, "O5": {"Vzz_1e21_V_per_m2": 12.5, "asymmetry": 0.15, "isotope": "17O", "quadrupole_coupling_size_MHz": 7.75, "highest_NQR_line_MHz": 2.31}, "O6": {"Vzz_1e21_V_per_m2": 12.9, "asymmetry": 0.19, "isotope": "17O", "quadrupole_coupling_size_MHz": 7.96, "highest_NQR_line_MHz": 2.37}, "O7": {"Vzz_1e21_V_per_m2": 12.3, "asymmetry": 0.21, "isotope": "17O", "quadrupole_coupling_size_MHz": 7.64, "highest_NQR_line_MHz": 2.27}, "O8": {"Vzz_1e21_V_per_m2": 12.2, "asymmetry": 0.13, "isotope": "17O", "quadrupole_coupling_size_MHz": 7.58, "highest_NQR_line_MHz": 2.27}, "S1": {"Vzz_1e21_V_per_m2": 0.95, "asymmetry": 0.5, "isotope": "33S", "quadrupole_coupling_size_MHz": 1.6, "highest_NQR_line_MHz": 0.831}, "S2": {"Vzz_1e21_V_per_m2": 0.6, "asymmetry": 0.95, "isotope": "33S", "quadrupole_coupling_size_MHz": 1.01, "highest_NQR_line_MHz": 0.577}}}, "structure": {"cell": {"a": 7.582, "b": 9.438, "c": 11.828, "alpha": 83.48, "beta": 76.28, "gamma": 88.07}, "sites": [["N", "2i", 0.1247, 0.1897, 0.1027], ["N", "2i", 0.2221, 0.0317, 0.2797], ["H", "2i", 0.0175, 0.3743, 0.0379], ["H", "2i", 0.0263, 0.5114, 0.7061], ["H", "2i", 0.0792, 0.3082, 0.8326], ["H", "2i", 0.1588, 0.9885, 0.6498], ["H", "2i", 0.1879, 0.583, 0.7359], ["H", "2i", 0.2266, 0.0748, 0.7902], ["H", "2i", 0.2272, 0.5108, 0.4445], ["H", "2i", 0.2503, 1.0061, 0.4489], ["H", "2i", 0.2812, 0.8504, 0.654], ["H", "2i", 0.3584, 0.8438, 0.8657], ["H", "2i", 0.3705, 0.426, 0.5343], ["H", "2i", 0.4117, 0.7742, 0.4314], ["H", "2i", 0.4442, 0.695, 0.0304], ["H", "2i", 0.4686, 0.6676, 0.2414], ["Co", "2i", 0.0794, 0.2244, 0.2776], ["C", "2i", 0.0818, 0.2738, 0.0153], ["C", "2i", 0.1166, 0.236, 0.9011], ["C", "2i", 0.197, 0.1061, 0.8778], ["C", "2i", 0.204, 0.062, 0.0807], ["C", "2i", 0.2426, 0.0141, 0.9687], ["C", "2i", 0.255, 0.9769, 0.1756], ["C", "2i", 0.2774, 0.9582, 0.3675], ["C", "2i", 0.2895, 0.4106, 0.4717], ["C", "2i", 0.3292, 0.8788, 0.9525], ["C", "2i", 0.3426, 0.8446, 0.157], ["C", "2i", 0.3681, 0.8271, 0.3565], ["C", "2i", 0.3763, 0.797, 0.0434], ["C", "2i", 0.3996, 0.7694, 0.2518], ["O", "2i", -0.0103, 0.3762, 0.6296], ["O", "2i", 0.018, 0.2547, 0.4568], ["O", "2i", 0.0551, 0.5842, 0.7518], ["O", "2i", 0.1603, 0.8898, 0.685], ["O", "2i", 0.1914, 0.1701, 0.6013], ["O", "2i", 0.3188, 0.3453, 0.2596], ["O", "2i", 0.4243, 0.5442, 0.6964], ["O", "2i", 0.5006, 0.2086, 0.38], ["S", "2i", 0.1087, 0.292, 0.5461], ["S", "2i", 0.4331, 0.3486, 0.3437]], "relaxed_in": "r²SCAN+rVV10", "starting_structure": "a measured one from the Crystallography Open Database"}, "ground_state": {"method": "r²SCAN+rVV10", "program": "dft", "energy_above_hull_meV_per_atom": 203, "magnetic_order": "ferromagnetic", "kind_of_order_is_decided_in_this_method": false}, "notes_on_the_results": {"notes": ["By Löwdin's projections, Co's d orbitals hold 7.24 electrons, and dxy + dx²−y² − (dxz + dyz)/2 − dz² is +0.41, with z along the axis of Vzz. These counts move charge from anions to cations, so they compare only between sites with like neighbours, and to about 0.03 electron. A positive imbalance makes Vzz more positive, but uneven p orbitals, which aren't counted, often outweigh it.", "Where the asymmetry is near 1, Vzz's sign and axis say little.", "The remaining notes are on the crystal's structure and ground state.", "The magnetic order is undecided, since the lowest states are too close to rank with confidence."]}, "run_times": {"this_property": ["r²SCAN+rVV10 single point with electric field gradients (80 atoms, 60 k-points, spin-polarised): 6.5 min on 16 vCPUs (Intel Xeon).", "r²SCAN+rVV10 single point (80 atoms, 60 k-points, spin-polarised): 6.8 min on 16 vCPUs (Intel Xeon).", "Together these used 3.5 vCPU-hours."]}}